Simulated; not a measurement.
{"formula": "Sb2Te3", "space_group": "R-3m", "property": "the band gap in LAK, TASK, mTASK or HLE17, semilocal stand-ins for a hybrid", "method": {"name": "a meta-GGA made for gaps, starting from the crystal as relaxed in r²SCAN+rVV10", "program": "VASP 6.6.1", "settings": {"functional": "HLE17"}, "run_in": "HLE17", "in_general": "Each meta-GGA is self-consistent on the ground state's structure and magnetic order, without spin–orbit coupling. In our tests against measured gaps, mean errors for s–p semiconductors and wide-gap insulators were: TASK +0.1 and −0.5 eV, mTASK +0.4 and +0.5, LAK −0.2 and −2.4, HLE17 −0.3 and −1.7, and r²SCAN −0.6 and −2.5. All were low for oxides with empty d shells, and TASK averaged −0.7 in oxides and fluorides. VASP gives the levels, and our own scripts find the band edges. Any check in GPAW calls Libxc through a wrapper of our own for LAK and HLE17, and makes some of its PAW files afresh.", "caveats": ["HLE17's authors scaled its exchange and correlation empirically, partly to match semiconductors' measured band gaps, and this crystal may have been among those used."]}, "structure": {"cell": {"a": 4.284, "c": 31}, "sites": [["Sb", "6c", 0, 0, 0.3971], ["Te", "3a", 0, 0, 0], ["Te", "6c", 0, 0, 0.2148]], "relaxed_in": "r²SCAN+rVV10", "starting_structure": "a measured one from the Crystallography Open Database"}, "values": {"band_gap_in_HLE17_in_eV": 0.44, "excess_of_the_least_direct_gap_over_the_band_gap_in_HLE17_in_eV": 0}, "notes_on_the_results": {"notes": ["Band gap in HLE17, by VASP, on the structure that r²SCAN+rVV10 gave: 0.44 eV, direct, at Γ.", "Band gap in r²SCAN+rVV10 itself, by our DFT code in the ground state: 0.29 eV, direct, at Γ."]}, "run_times": {"this_calculation": ["VASP, HLE17 ground state and band-edge search (5 atoms, 121 k-points): 1.7 min on 16 vCPUs (AMD EPYC)."]}}